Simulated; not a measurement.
{"formula": "Sr2FeVO6", "space_group": "P4/mmm", "property": "magnetic moments under pressure", "method": {"name": "r²SCAN+U (U = 2.5 eV on Fe and 1 eV on V), from cells of slightly less and more volume with the shape and atoms relaxed, at 0 K", "program": "dft", "known_error": "In our tests of r²SCAN on three strongly magnetic metals, the net moment's fall with pressure was within 12% of the measured one in two of them, but three times too small in YFe₂, and in 29 crystals whose d ln m/d ln V was 1 or more, another meta-GGA found no magnetic order in half, and typically differed by a factor of two in the rest."}, "notes": ["The remaining notes are on the crystal's structure and ground state.", "r²SCAN+U can choose the wrong magnetic order, or give one to a crystal that really has none."], "caution": "The crystal's structure or ground state is in some doubt; see the notes after the results.", "values": {"log_moment_slope_with_log_volume": 0.24, "hydrostatic_bulk_modulus_GPa": 164}, "structure": {"cell": {"a": 3.863, "c": 7.803}, "sites": [["Sr", "2g", 0, 0, 0.2381], ["Fe", "1c", 0.5, 0.5, 0], ["V", "1d", 0.5, 0.5, 0.5], ["O", "2e", 0, 0.5, 0.5], ["O", "2f", 0, 0.5, 0], ["O", "2h", 0.5, 0.5, 0.2679]], "relaxed_in": "r²SCAN+U (U = 2.5 eV on Fe and 1 eV on V)", "starting_structure": "a calculated one from the Alexandria database"}, "ground_state": {"method": "r²SCAN+U", "program": "dft", "energy_above_hull_meV_per_atom": 96, "magnetic_order": "antiferromagnetic"}, "notes_on_the_results": {"notes": ["With 2% less and more volume (steps of 0.02 in ln V), and the shape and atoms relaxed, in the same magnetic order, the pressure changes by +3.41 and −3.14 GPa, which is a bulk modulus of 164 GPa. Each 1% of volume changes a by 0.32% and c by 0.37%.", "The integral of the spin density's size, which is 0.44 μB per atom, changes by −0.51% when squeezed and by +0.43% when stretched, so d ln m/d ln V is 0.24.", "The remaining notes are on the crystal's structure and ground state.", "The crystal comes out as a metal with its U, which suits insulators: a U favours moments, and an order of charges or orbitals that would open a gap can be missed."]}, "run_times": {"this_property": ["r²SCAN+U relaxation in a fixed cell, 5 runs (20 atoms, 392 k-points, spin-polarised): from 18 s to 38 s (both of those: 3 steps) on 16 vCPUs, summing to 2.0 min."]}}